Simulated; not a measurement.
{"property": "XPS core-level shifts at a defect", "host": "monoclinic ZrO₂", "formula": "ZrO2", "space_group": "P2_1/c", "defect": "Ge on a site of Zr next to Ta on a site of Zr", "symbol": "Ge_Zr–Ta_Zr(-1)", "charge": -1, "series": ["Core-level shifts of Ge in monoclinic ZrO₂", "Core-level shifts of Ta in monoclinic ZrO₂", "Core-level shifts of the host's atoms around a guest on a site of Zr next to Ta on a site of Zr in monoclinic ZrO₂"], "method": "Every value is calculated by DFT, and not measured, in the plane-wave PAW program VASP 6.6.1. The cell has 144 sites, on a lattice from r²SCAN in our DFT code, with one mean-value k-point, a cutoff of 410 eV, a finer grid for the density than usual and the PAW files Ge_d_GW, O, Ta_pv and Zr_sv. The start is the lowest state of this charge in an earlier search of many sites, shapes and spins, in r²SCAN and HSE06. Its relaxation is in the meta-GGA r²SCAN, as a closed shell. That state's bonds, charges and core levels are used to choose at most three atoms, within 5.5 Å of the defect. On that structure, r²SCAN, the screened hybrid HSE06 and the GGA PBEsol give each one's binding energy as the difference of two total energies (ΔSCF), without and with a whole core hole. Its electron leaves the cell, the valence electrons relax, and the atoms and the other core electrons are held. The hole has no spin, and there is no spin–orbit coupling. Such an energy holds a constant of the PAW file, so only its shift is given, from a reference in the same supercell. Our own code aligns each cell with the perfect one by its far atoms' core levels, and takes out the potential of a charged defect's images, as Kumagai and Oba's point charges (Phys. Rev. B 89, 195205) in the crystal's calculated static permittivity. Bader charges are from critic2, with the smooth valence density summed in the whole density's basins, so they can differ from all-electron ones. The warm-ups start from neutral atoms' density, which in a charged cell draws a harmless warning from VASP's mixer (BRMIX).", "definitions": "A positive shift is to a higher binding energy. It's that between two peaks of one sample, with one Fermi level, in the limit of few defects. A defect that moves the Fermi level also moves all the peaks together, which isn't counted. A charged defect's own potential is counted, with no screening by free carriers or by a nearby defect of the other sign. The initial-state part is from the Kohn–Sham core level in the ground state, and the screening part is the rest, which is negative where the electrons screen the hole better than at the reference. The final state is the one that an SCF with a closed shell reached, and there are no satellites, widths or intensities. Few atoms lie beside a dilute defect, so a shift doesn't show that its peak could be seen. A small v is a vacancy.", "lab_check": "This method missed its lab check, whose mark was a mean miss of 25%. On 36 shifts of a host's atom with one or two known bonds changed, r²SCAN's mean miss was 0.63 eV, or 56% of the measured shifts' mean size (59% in HSE06 and 52% in PBEsol). Of the 34 that were measured at 0.3 eV or more, it gave 33 the right sign and 1 almost no shift, but it gave the smaller shift of Si–H in silicon the wrong sign. All are lines of O, C, Si, Ge or As, so no metal's line was checked, and none was measured at a lone defect in a bulk crystal. They are of the same bond at a surface, at an interface or in a film, where its strain, screening and charge differ. Our shift was too large in 13 of the 14 where our defect was charged (mostly O–H), and too small in 15 of the 22 where it was neutral. On 6 shifts between two forms of a guest, mostly in heavily doped or implanted samples, r²SCAN's mean miss was 2.55 eV (89%), with every sign right. Most of that miss is from two shifts in SiO₂ between forms of opposite charge, which it made about 2.5 times too large.", "known_error": "In our tests in r²SCAN, a cell about twice as large moved 35 shifts at 16 charged defects by a mean 0.02 eV (1.5% of their mean size) and at most 0.08, and 12 shifts at 6 neutral ones by a mean 0.04 eV (6%) and at most 0.15, at a deep defect in silicon. A cutoff of 600 eV with harder PAW files for the light elements moved 20 shifts by a mean 0.01 eV (0.7%). Like atoms' core levels in the perfect cells differ by up to 0.04 eV, and mostly by under 0.01, so a shift of under 0.1 eV means little. Searching 61 defects again, with three times the random moves, found a lower state at 7 of their 183 stable charges (4%).", "notes": ["In our test on one pair of gas molecules, the frozen core of this PAW file for Ta made the Ta 4f shift 16% larger than all-electron ΔSCF's in PySCF."], "lines": [{"line": "Ge 2p", "atom": "Ge1", "which": "the defect's own Ge", "neighbours_in_r²SCAN": "3 O at 1.93 to 2.03 Å", "Bader_charge_in_r²SCAN_e": 1.43, "against": "the line of Ge_Zr(0) in the same crystal", "shift_eV": {"r²SCAN": -2.04, "HSE06": -2.13, "PBEsol": -1.83}, "agreement_between_methods": "The three methods agree on the sign. They span 0.30 eV, or 15% of their mean size.", "parts_in_r²SCAN_eV": {"initial_state": -2.05, "screening": 0.01}, "alignment_and_images_included_in_r²SCAN_eV": -0.21, "reference_sites_in_r²SCAN": [{"neighbours": "6 O at 1.86 to 2.18 Å", "Bader_charge_e": 2.47}]}, {"line": "Ta 4f", "atom": "Ta2", "which": "the defect's own Ta", "neighbours_in_r²SCAN": "7 O at 1.96 to 2.27 Å", "Bader_charge_in_r²SCAN_e": 2.94, "against": "the line of Ta_Zr(+1) in the same crystal", "shift_eV": {"r²SCAN": -0.73, "HSE06": -0.74, "PBEsol": -0.68}, "agreement_between_methods": "The three methods agree on the sign. They span 0.06 eV, or 8% of their mean size.", "parts_in_r²SCAN_eV": {"initial_state": -0.54, "screening": -0.19}, "alignment_and_images_included_in_r²SCAN_eV": -0.4, "reference_sites_in_r²SCAN": [{"neighbours": "7 O at 1.94 to 2.22 Å", "Bader_charge_e": 2.95}]}, {"line": "O 1s", "atom": "O9", "which": "the O whose bonds the defect changes most, or one of several such, which is on or near a site of its own, 2.1 Å from the nearest part of the defect", "neighbours_in_r²SCAN": "1 Ta at 2.07 Å and 2 Zr at 2.15 to 2.17 Å", "Bader_charge_in_r²SCAN_e": -1.29, "against": "the line of O on the same kind of site in the perfect crystal", "shift_eV": {"r²SCAN": -0.58, "HSE06": -0.62, "PBEsol": -0.53}, "shift_from_the_mean_line_of_all_its_sites_eV": {"r²SCAN": -0.36, "HSE06": -0.37, "PBEsol": -0.31}, "agreement_between_methods": "The three methods agree on the sign. They span 0.09 eV, or 16% of their mean size.", "parts_in_r²SCAN_eV": {"initial_state": -0.43, "screening": -0.15}, "alignment_and_images_included_in_r²SCAN_eV": -0.31, "reference_sites_in_r²SCAN": [{"is_this_atom's": true, "share": 0.5, "neighbours": "4 Zr at 2.15 to 2.27 Å", "Bader_charge_e": -1.36, "shift_from_the_mean_eV": 0.22}, {"share": 0.5, "neighbours": "3 Zr at 2.05 to 2.16 Å", "Bader_charge_e": -1.3, "shift_from_the_mean_eV": -0.22}]}], "structure_in_r²SCAN": {"shape": "One Ge lies on a 7-fold site of Zr, with 3 O at 1.93 to 2.03 Å. One Ta lies on a 7-fold site of Zr, with 7 O at 1.96 to 2.27 Å. Those two atoms are 3.60 Å apart.", "largest_force_eV_per_Å": 0.03, "triplet_above_the_closed_shell_at_this_structure_and_k_point_eV": 2.3, "nearest_and_most_shifted_atoms": {"columns": "atom, x, y and z (Å from the defect's middle), Bader charge (e), and initial-state shift (eV; Ge 2p, O 1s, Ta 4f and Zr 3d) from its own site in the perfect crystal, or for one of the defect's own atoms from its reference", "rows": ["Ge1 1.251 -1.270 0.237 +1.43 -2.05", "Ta2 -1.251 1.270 -0.237 +2.94 -0.54", "O3 2.842 -2.342 0.475 -1.31 -0.06", "O4 2.194 0.243 -0.569 -1.30 -0.22", "O5 -0.841 0.026 1.217 -1.27 -0.24", "O6 -2.938 0.247 -0.514 -1.27 +0.13", "O7 -2.425 2.731 0.460 -1.28 +0.16", "O8 1.754 -0.584 2.084 -1.31 -0.04", "O9 -0.365 -0.045 -1.566 -1.29 -0.43", "O10 0.234 2.423 -1.166 -1.34 +0.04", "O11 -2.075 2.032 -2.082 -1.29 -0.11", "O12 -0.104 2.388 1.366 -1.34 -0.10", "O13 0.187 -2.924 -1.408 -1.31 -0.64", "O14 -0.286 -2.996 1.473 -1.31 -0.48", "Zr15 3.469 -1.739 2.399 +2.65 -0.16", "Zr16 -3.753 0.887 -2.450 +2.66 -0.16", "Zr17 -1.259 -3.881 -0.251 +2.67 -0.28", "Zr18 1.368 -4.322 -2.459 +2.66 -0.28", "Zr19 0.516 -4.365 2.795 +2.66 -0.27", "O20 -2.163 -3.146 -2.114 -1.30 -0.35", "O21 -0.608 -5.469 1.142 -1.36 -0.26"]}, "references": {"Ge_Zr(0)": "One Ge lies on a 7-fold site of Zr, with 6 O at 1.86 to 2.18 Å.", "Ta_Zr(+1)": "One Ta lies on a 7-fold site of Zr, with 7 O at 1.94 to 2.22 Å."}, "primitive_cell_Å": ["5.1534 0.0000 -0.0098", "0.0000 5.2249 0.0000", "-0.8617 0.0000 5.2606"], "supercell_matrix": [[-1, -2, -1], [1, -2, 1], [-2, 1, 1]], "nearest_image_Å": 12.5}, "run_times": ["r²SCAN relaxation in VASP, with core levels and a triplet's single point, 3 runs (144 atoms): 1,083 to 1,751 s each on 16 vCPUs (AMD EPYC, Intel Xeon).", "r²SCAN relaxation of the perfect cell in VASP, with core levels (144 atoms): 244 s on 16 vCPUs (Intel Xeon).", "r²SCAN single point in VASP, and its Bader charges in critic2, 4 runs (144 atoms): 326 to 491 s each on 16 vCPUs (AMD EPYC, Intel Xeon).", "r²SCAN single points without a core hole and with each, in VASP, from a semilocal warm-up, 4 runs (144 atoms): 399 to 1,519 s each on 16 vCPUs (AMD EPYC, Intel Xeon).", "HSE06 single point without a core hole, in VASP, from a semilocal warm-up, 4 runs (144 atoms): 681 to 1,184 s each on 16 vCPUs (AMD EPYC, Intel Xeon).", "HSE06 single point with a core hole, in VASP, from a semilocal warm-up, 7 runs (144 atoms): 877 to 1,450 s each on 16 vCPUs (AMD EPYC, Intel Xeon).", "PBEsol single points without a core hole and with each, in VASP, from a semilocal warm-up, 4 runs (144 atoms): 310 to 1,183 s each on 16 vCPUs (AMD EPYC).", "PBEsol single point without a core hole, in VASP, from a semilocal warm-up (144 atoms): 203 s on 16 vCPUs (AMD EPYC)."]}